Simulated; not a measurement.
{"formula": "Mg2NbN3", "space_group": "C2/c", "property": "point defect", "of": {"defect": "Nb on Mg's site"}, "method": {"name": "HSE06 supercell at one k-point, with the atoms held where r²SCAN left them after a search in PBEsol, and corrected for its size", "program": "VASP 6.6.1, with our DFT code for the band gap and the permittivities, and pydefect 0.10.1 for the correction"}, "notes": ["Charges from +3 to +1 were calculated, in a supercell of 72 atoms whose images lie 9.5 Å apart. There, at one mean-value k-point, away from Γ, VASP relaxed eleven defect structures with PBEsol, and then, with r²SCAN, the best at each charge that the defect held. A relaxation stops, often at its first step in the second functional, once it is predicted to gain under 4 meV more in the first or 8 meV in the second, and that gain is counted. One that runs out of steps may have up to 50 meV left. The size correction (after Kumagai and Oba) uses a static permittivity of 11 to 76 by axis.", "Where Nb has a partly filled d or f shell, its levels are less sure, since its structures and spins come from semilocal functionals, and a hybrid too can misplace such a shell.", "Each charge's spin was chosen at a k-point that splits degenerate levels, and in PBEsol unless another came close there, so a higher one may be the true one. Only the nearest neighbours are listed, so longer bonds may be left out.", "The remaining notes are on the crystal's structure and ground state.", "The gap in r²SCAN is typically 20 to 30% too narrow, by our tests."], "caution": "Some of these results are doubtful; see the notes after them.", "values": {"host_band_gap_eV": 2.31, "stable_charges": [3, 2, 1, 0], "further_charges_may_be_stable": true, "transition_levels": [{"charges": "+3/+2", "above_valence_band_eV": 1.52, "below_conduction_band_eV": 0.79}, {"charges": "+2/+1", "above_valence_band_eV": 1.86, "below_conduction_band_eV": 0.45}, {"charges": "+1/0", "above_valence_band_eV": null, "below_conduction_band_eV": null}]}, "structure": {"cell": {"a": 9.485, "b": 6.153, "c": 5.7, "beta": 117.83}, "sites": [["Mg", "8f", 0.1649, 0.0806, 0.0772], ["Nb", "4e", 0, 0.4106, 0.25], ["N", "4e", 0, 0.0995, 0.25], ["N", "8f", 0.1563, 0.4303, 0.0736]], "relaxed_in": "r²SCAN", "starting_structure": "a calculated one from the Materials Project"}, "ground_state": {"method": "r²SCAN", "program": "our DFT code", "energy_above_hull_meV_per_atom": 0, "magnetic_order": "none"}, "notes_on_the_results": {"notes": ["VASP then ran HSE06 on three of the defect's structures and on the perfect cell, with the atoms held. Those are the states that were stable in r²SCAN or might become so, with any other spin that lay lowest in PBEsol but that neither of the two could hold, and the hybrid hasn't tested any other charge. The valence-band top is the perfect cell's highest level, moved by r²SCAN's step from its k-point to the true top, and the gap of 2.3 eV is HSE06's by our DFT code.", "As the Fermi level rises through the gap, the defect's charge goes from +3 to +2, then +1, then 0. (+3/+2) lies 1.52 eV above the valence-band top and 0.79 eV below the conduction-band bottom. (+2/+1) lies 1.86 eV above the valence-band top and 0.45 eV below the conduction-band bottom. (+1/0) isn't settled: at a charge of 0, a further electron may well be held like the one before it, but this method can't show by how much. It isn't known whether the defect can turn negative.", "Counting from the valence-band top, the study from r²SCAN's energies, in the same gap, has (+3/+2) at 1.47 eV; (+2/+1) at 1.82 eV; (+1/0) not settled. Not all of that study's levels are settled.", "At a charge of +3, it has 5 N at 2.00 to 2.15 Å, where Mg had 5 N at 2.10 to 2.23 Å. At a charge of +2, with one unpaired electron and 53% of the atoms' spin on two Nb, it has 5 N at 2.00 to 2.16 Å, where Mg had 5 N at 2.10 to 2.23 Å. At a charge of +1, with two unpaired electrons and 48% of the atoms' spin on two Nb, it has 5 N at 2.04 to 2.20 Å, where Mg had 5 N at 2.10 to 2.23 Å."], "on_the_method": {"known_error": "This sort of defect wasn't checked systematically, but donors' levels deeper than 0.1 eV were 0.3 eV from measured ones on average, and anion vacancies' 0.5 eV."}}, "run_times": {"this_property": ["Our DFT code, r²SCAN single point (12 atoms, 60 k-points): 6 s on 4 vCPUs (Intel Xeon 6975P-C).", "Our DFT code, HSE06 single point with band energies (12 atoms, 60 k-points, bands at 5 k-points): 46 s on 16 vCPUs (AMD EPYC).", "Our DFT code, r²SCAN single point with band energies (12 atoms, 5×5×5 k-mesh, bands at 4 k-points): 9 s on 4 vCPUs (AMD EPYC).", "Our DFT code, r²SCAN DFPT Γ-point phonons, permittivity and Born charges with their ground state (12 atoms, 105 k-points, further k-points of its own for the field's response): 44 s on 16 vCPUs (Intel Xeon).", "pydefect, finite-size charge corrections, 18 runs: 2 to 3 s each on 4 vCPUs (AMD EPYC), summing to 45 s.", "Its runs, timed or not, include those on the perfect crystal, and the semilocal search for the defect's structures."]}}